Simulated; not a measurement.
{"formula": "SrPtCuAs2", "space_group": "P4/nmm", "property": "electric field gradients and quadrupole couplings", "method": {"name": "r²SCAN", "program": "dft", "known_error": "In our tests on 74 crystals, 83 quadrupole couplings of various elements lay typically 10% from the measured ones, and within 25% four times in five, though small ones can be far off."}, "notes": ["The gradients are for atoms at rest. Vzz is the tensor's principal value of largest size. A coupling is the size of eQVzz/h, for the isotope's tabulated quadrupole moment Q (Stone, IAEA, INDC(NDS)-0833, 2021). A site's number counts its element's sites in the structure's order.", "Spin–orbit coupling is left out, which can move the gradients at and beside Pt. In our tests it moved some heavy elements' by next to nothing, and Bi's in Bi₂Se₃ by over half."], "caution": "Some of these results are doubtful; see the notes after them.", "values": {"sites": {"Sr": {"Vzz_1e21_V_per_m2": 2.14, "asymmetry": 0.0, "isotope": "87Sr", "quadrupole_coupling_size_MHz": 15.8, "highest_NQR_line_MHz": 2.63}, "Pt": {"Vzz_1e21_V_per_m2": null}, "Cu": {"Vzz_1e21_V_per_m2": 0.09, "asymmetry": 0.0, "Vzz_axis": "along c", "isotope": "63Cu", "quadrupole_coupling_size_MHz": 0.479, "highest_NQR_line_MHz": 0.24}, "As1": {"Vzz_1e21_V_per_m2": -9.79, "asymmetry": 0.0, "isotope": "75As", "quadrupole_coupling_size_MHz": 73.6, "highest_NQR_line_MHz": 36.8}, "As2": {"Vzz_1e21_V_per_m2": 2.98, "asymmetry": 0.0, "isotope": "75As", "quadrupole_coupling_size_MHz": 22.4, "highest_NQR_line_MHz": 11.2}}}, "structure": {"origin_choice": 2, "cell": {"a": 4.402, "c": 10.087}, "sites": [["Sr", "2c", 0.25, 0.25, 0.2469], ["Pt", "2c", 0.25, 0.25, 0.6207], ["Cu", "2a", 0.75, 0.25, 0], ["As", "2b", 0.75, 0.25, 0.5], ["As", "2c", 0.25, 0.25, 0.8716]], "relaxed_in": "r²SCAN", "starting_structure": "a calculated one from the Open Quantum Materials Database"}, "ground_state": {"method": "r²SCAN", "program": "dft", "energy_above_hull_meV_per_atom": 59, "magnetic_order": "none"}, "notes_on_the_results": {"notes": ["In 10²¹ V/m², Vzz comes out as −10.9 (asymmetry 0.00) at Pt. That isn't given as a value, since it's what is left of large parts that cancel, on which our codes have disagreed.", "At Cu, a coarser mesh of k-points changes the gradient by 38%.", "By Löwdin's projections, Cu's d orbitals hold 9.75 electrons, and dxy + dx²−y² − (dxz + dyz)/2 − dz² is +0.01, with z along the axis of Vzz. These counts move charge from anions to cations, so they compare only between sites with like neighbours, and to about 0.03 electron. A positive imbalance makes Vzz more positive, but uneven p orbitals, which aren't counted, often outweigh it.", "At Sr, As1 and As2, a coarser mesh of k-points may change the gradient by up to a quarter, or by 0.04 × 10²¹ V/m² where it is small."]}, "run_times": {"this_property": ["r²SCAN single point with electric field gradients (10 atoms, 2,028 k-points): 18 s on 16 vCPUs (AMD EPYC).", "r²SCAN single point with electric field gradients (10 atoms, 968 k-points): 37 s on 4 vCPUs (AMD EPYC).", "r²SCAN single point (10 atoms, 432 k-points): 17 s on 4 vCPUs (AMD EPYC).", "Together these used 8.4 vCPU-minutes."]}}